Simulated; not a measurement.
{"material": "amorphous SiO₂/largely crystalline HfO₂ with an oxide layer of 75% Be and 25% Ti", "family": "dipole layers between amorphous silica and largely crystalline hafnia", "design": {"dopant": "Ti", "codopant": "Be", "share": 75}, "added_cations_1e14_per_cm2": {"Be": 5.44, "Ti": 1.81}, "method": "Learned potentials made this structure. NEP89 quenched the two films, and PET-MAD relaxed them, and then, with every mass set to 25 u, melted the middle of the stack at 5000 K, held it at 3200 K for 4.5 ps, cooled it to 1400 K in 9 ps and then to 100 K, and relaxed it. r²SCAN at 500 eV (PAW, Γ point, dipole correction) then relaxed it for up to 12 steps, towards 0.12 eV/Å. Atoms tagged 0 stayed where the potentials put them, and those tagged 2 moved as one body. The undoped stacks' and crystalline oxides' values were calculated beforehand in the DFT code, with the same PAW files. A threshold shift is the vacuum step of a blank, which is the same stack with a layer of HfO₂, less this stack's.", "check_against_measurements": "This method missed its check: for six elements, differences between mean shifts were 0.32 V off, where 0.25 was allowed and predicting no change gives 0.44. That supports a large change's direction, and not its size. The other quantities are unchecked. No measured shift was compared for Be. Measured with Ti alone, in other stacks: about +0.25 V for 1 nm of its oxide (Maeng et al., Applied Physics Letters 96, 082905, 2010).", "limits": "There is no silicon channel, gate metal or fixed charge, and the layer was put at the interface by hand. The potentials have no explicit long-range electrostatics. PET-MAD's energies favour large dipoles more than r²SCAN's do, so it probably exaggerates differences between layers. The slab's free faces can set its gap. The melt's height is fixed by an assumed volume for each oxide, which the added thickness mostly repeats.", "note": "This is one small glass. Its step scatters from glass to glass by 0.6 to 1.2 V, depending on the layer, so only the mean of many is a prediction. A state's shares are as the DFT code divides it among the atoms, and another division would give other shares.", "zero_of_the_shifts": "The blank only adds HfO₂ to HfO₂, which should shift nothing, yet its vacuum step lies 0.26 ± 0.05 V from that of the stack with no layer, for an unknown cause. So the zero of these shifts is unsure by about that much, and those from the blank were mostly more negative than the measured ones.", "threshold_shift_of_all_cells_V": {"mean": 0.125, "standard_error": 0.074, "cells": 128, "mean_from_the_stack_with_no_layer": 0.389}, "r2SCAN": {"vacuum_step_hafnia_less_silica_eV": -0.857, "slab_gap_eV": 3.082, "highest_filled_state_shares": {"O": 0.95, "Si": 0.0, "Hf": 0.05, "Be": 0.0, "Ti": 0.0}, "lowest_empty_state_shares": {"O": 0.19, "Si": 0.01, "Hf": 0.01, "Be": 0.0, "Ti": 0.78}, "threshold_shift_V": -0.109, "largest_force_left_eV_per_angstrom": 0.069, "dopants": {"Be": {"effective_coordination_number": 3.1, "oxygen_bond_angstrom": 1.578, "share_of_its_oxygens_on_Si": 0.38, "share_of_its_oxygens_on_Hf": 0.54}, "Ti": {"effective_coordination_number": 4.21, "oxygen_bond_angstrom": 1.89, "share_of_its_oxygens_on_Si": 0.38, "share_of_its_oxygens_on_Hf": 0.62}}, "Si_O_Si_bridges": 44, "oxygens_on_one_Si": 9, "O_O_bonds": 0}, "HSE06_on_that_structure": {"vacuum_step_hafnia_less_silica_eV": -0.893, "slab_gap_eV": 4.371}, "structure_from_the_learned_potentials": {"cell_angstrom": [10.5, 10.5, 28.0], "elements": "O Si Si Si O O O Si O O O O O O O Si O O Si Si O O Si O O Si O O Si O Si O Si O Si O O O Si O O O O O Si Si O O O Si O O O O Si O O Si O O O O O Si O Si O Si Si Si O O O O Hf O O O Hf Hf O Hf O Hf Hf O O Hf O O O O Hf O O O O Hf Hf O O O Hf O O Hf O O O O Hf O Hf Hf O O Hf Hf Hf O O O O O O O O O Hf O O Hf Hf Hf Hf O O O O Hf O O O O Be Ti O O O O Be Be O Ti O Be O O Be O O Be", "tags": "000101011001010100111011011100010111100000010000100101010111101011000101121212111112222212121112122222221121222112121211212212111121221211222111111111111111111111", "positions_angstrom": [[7.743, 0.365, 5.621], [9.655, 6.299, 8.24], [7.18, 1.645, 6.496], [8.546, 6.825, 11.146], [1.966, 5.513, 5.823], [2.797, 3.906, 9.818], [10.245, 7.582, 7.455], [2.38, 9.345, 10.449], [1.619, 0.205, 10.934], [6.762, 8.245, 5.427], [7.498, 1.3, 8.074], [10.174, 2.141, 10.746], [8.402, 5.485, 7.589], [2.947, 9.64, 16.136], [0.429, 5.288, 8.162], [9.28, 2.112, 12.125], [3.124, 0.401, 6.848], [3.268, 7.054, 7.586], [1.728, 7.994, 13.076], [3.416, 3.932, 11.315], [7.044, 6.239, 10.899], [9.973, 4.476, 5.87], [5.453, 6.146, 11.06], [5.042, 7.228, 12.192], [5.882, 6.712, 7.414], [2.465, 4.978, 14.003], [8.553, 8.404, 11.607], [7.149, 10.03, 10.171], [1.796, 0.036, 7.718], [5.55, 1.588, 6.297], [4.544, 6.226, 8.172], [9.766, 10.196, 9.998], [3.195, 3.532, 8.264], [9.31, 6.744, 9.73], [4.141, 2.11, 13.371], [5.765, 1.971, 13.198], [1.172, 4.285, 14.763], [1.057, 1.199, 8.612], [6.973, 10.341, 8.623], [4.412, 6.795, 5.288], [4.245, 4.676, 7.79], [9.366, 8.758, 5.436], [4.045, 2.17, 8.373], [4.909, 4.646, 11.37], [7.913, 9.271, 6.016], [8.308, 4.665, 6.192], [7.144, 5.593, 5.389], [2.264, 9.379, 8.763], [3.759, 3.515, 14.185], [2.872, 6.86, 6.008], [5.365, 10.351, 8.265], [4.676, 6.586, 9.719], [7.734, 9.245, 7.665], [3.931, 9.355, 10.98], [6.051, 6.814, 5.802], [3.533, 2.41, 11.884], [7.751, 3.126, 6.166], [8.533, 9.898, 11.01], [0.54, 8.809, 13.766], [3.252, 8.584, 13.481], [1.734, 8.128, 11.419], [1.903, 3.441, 7.252], [9.232, 5.936, 12.278], [0.908, 4.65, 6.729], [2.527, 4.811, 12.36], [4.514, 8.741, 12.374], [0.64, 10.018, 6.747], [0.274, 8.526, 6.255], [4.538, 0.976, 7.415], [0.412, 0.874, 10.065], [1.712, 7.989, 5.618], [5.514, 9.666, 13.225], [8.983, 7.366, 15.495], [2.221, 5.818, 20.891], [10.087, 2.435, 18.621], [10.194, 2.323, 20.685], [1.557, 6.53, 13.854], [2.222, 9.319, 20.894], [4.634, 2.38, 18.561], [10.353, 5.894, 15.282], [1.042, 7.442, 19.049], [10.217, 5.727, 18.545], [8.116, 9.741, 14.295], [3.687, 9.317, 22.292], [6.352, 0.574, 21.19], [7.467, 2.326, 20.892], [4.939, 5.824, 20.708], [6.352, 7.572, 21.19], [3.786, 5.742, 14.854], [4.982, 0.571, 22.664], [3.646, 4.093, 18.387], [7.797, 4.074, 22.708], [9.661, 9.244, 18.62], [0.831, 4.08, 19.097], [8.784, 4.073, 19.054], [7.464, 9.324, 20.895], [9.534, 4.755, 16.785], [3.687, 2.317, 22.292], [8.944, 2.323, 22.272], [10.236, 7.573, 22.639], [7.796, 0.576, 22.707], [10.192, 5.822, 20.685], [3.686, 5.818, 22.29], [4.939, 9.323, 20.708], [0.344, 9.263, 17.042], [9.982, 2.61, 15.269], [2.539, 7.567, 22.708], [8.807, 0.606, 18.758], [2.539, 4.068, 22.708], [4.982, 7.569, 22.665], [1.107, 0.568, 21.173], [0.834, 0.573, 18.941], [1.618, 0.529, 17.051], [1.107, 4.068, 21.17], [7.868, 1.98, 14.521], [2.539, 0.567, 22.713], [4.567, 5.758, 18.73], [8.944, 5.822, 22.272], [7.511, 4.034, 17.559], [0.905, 6.383, 16.872], [10.237, 4.069, 22.64], [6.107, 4.299, 19.026], [10.234, 0.572, 22.64], [4.982, 4.071, 22.666], [8.143, 3.305, 12.257], [4.94, 2.324, 20.709], [6.094, 2.583, 17.124], [0.017, 0.668, 15.401], [7.112, 7.575, 16.916], [8.838, 7.341, 18.381], [2.222, 2.316, 20.894], [9.785, 9.282, 15.207], [1.106, 7.569, 21.17], [8.943, 9.322, 22.272], [7.21, 0.796, 17.425], [7.466, 5.823, 20.893], [3.618, 0.838, 14.198], [8.86, 4.607, 14.426], [7.797, 7.572, 22.707], [6.352, 4.073, 21.191], [10.192, 9.322, 20.685], [5.294, 7.955, 15.816], [3.317, 1.241, 17.765], [8.033, 9.412, 17.045], [4.843, 4.59, 14.471], [6.881, 0.46, 14.072], [6.312, 4.386, 14.112], [10.31, 2.339, 13.316], [0.756, 2.394, 16.939], [3.424, 6.854, 17.422], [8.793, 4.626, 12.848], [7.416, 5.023, 14.91], [5.934, 0.188, 15.699], [4.317, 9.785, 15.088], [8.477, 0.642, 12.093], [1.909, 7.135, 17.75], [6.092, 7.156, 18.554], [6.072, 0.754, 18.996], [4.099, 6.932, 15.971], [6.991, 5.576, 16.317], [8.619, 2.349, 16.991], [6.944, 3.006, 13.5]]}, "structure_after_r2SCAN": {"cell_angstrom": [10.5, 10.5, 28.0], "elements": "O Si Si Si O O O Si O O O O O O O Si O O Si Si O O Si O O Si O O Si O Si O Si O Si O O O Si O O O O O Si Si O O O Si O O O O Si O O Si O O O O O Si O Si O Si Si Si O O O O Hf O O O Hf Hf O Hf O Hf Hf O O Hf O O O O Hf O O O O Hf Hf O O O Hf O O Hf O O O O Hf O Hf Hf O O Hf Hf Hf O O O O O O O O O Hf O O Hf Hf Hf Hf O O O O Hf O O O O Be Ti O O O O Be Be O Ti O Be O O Be O O Be", "tags": "000101011001010100111011011100010111100000010000100101010111101011000101121212111112222212121112122222221121222112121211212212111121221211222111111111111111111111", "positions_angstrom": [[7.743, 0.365, 5.621], [9.655, 6.299, 8.24], [7.18, 1.645, 6.496], [8.578, 6.857, 11.146], [1.966, 5.513, 5.823], [2.796, 3.921, 9.802], [10.245, 7.582, 7.455], [2.401, 9.382, 10.43], [1.621, 0.23, 10.931], [6.762, 8.245, 5.427], [7.498, 1.3, 8.074], [10.14, 2.166, 10.628], [8.402, 5.485, 7.589], [3.056, 9.64, 16.089], [0.429, 5.288, 8.162], [9.272, 2.185, 12.015], [3.124, 0.401, 6.848], [3.268, 7.054, 7.586], [1.783, 8.046, 13.007], [3.45, 3.946, 11.279], [7.079, 6.251, 10.936], [9.973, 4.476, 5.87], [5.483, 6.161, 11.05], [5.055, 7.262, 12.156], [5.882, 6.712, 7.414], [2.522, 5.03, 13.928], [8.575, 8.432, 11.611], [7.154, 10.024, 10.166], [1.796, 0.036, 7.718], [5.55, 1.588, 6.297], [4.544, 6.226, 8.172], [9.785, 10.178, 9.979], [3.195, 3.532, 8.264], [9.304, 6.778, 9.714], [4.169, 2.147, 13.331], [5.787, 2.035, 13.126], [1.203, 4.359, 14.658], [1.057, 1.199, 8.612], [6.973, 10.341, 8.623], [4.412, 6.795, 5.288], [4.245, 4.676, 7.79], [9.366, 8.758, 5.436], [4.045, 2.17, 8.373], [4.945, 4.654, 11.336], [7.913, 9.271, 6.016], [8.308, 4.665, 6.192], [7.144, 5.593, 5.389], [2.264, 9.379, 8.763], [3.798, 3.559, 14.139], [2.872, 6.86, 6.008], [5.365, 10.351, 8.265], [4.711, 6.602, 9.707], [7.734, 9.245, 7.665], [3.956, 9.406, 10.938], [6.051, 6.814, 5.802], [3.549, 2.426, 11.847], [7.751, 3.126, 6.166], [8.548, 9.915, 10.99], [0.585, 8.839, 13.694], [3.289, 8.648, 13.422], [1.77, 8.146, 11.36], [1.903, 3.441, 7.252], [9.325, 5.972, 12.245], [0.908, 4.65, 6.729], [2.564, 4.842, 12.295], [4.552, 8.787, 12.322], [0.64, 10.018, 6.747], [0.274, 8.526, 6.255], [4.538, 0.976, 7.415], [0.409, 0.874, 10.05], [1.712, 7.989, 5.618], [5.558, 9.726, 13.142], [9.02, 7.483, 15.349], [2.377, 5.98, 20.692], [10.264, 2.595, 18.431], [10.35, 2.485, 20.485], [1.629, 6.576, 13.74], [2.378, 9.481, 20.694], [4.796, 2.526, 18.357], [10.396, 6.051, 15.089], [1.18, 7.604, 18.844], [10.375, 5.894, 18.353], [8.172, 9.813, 14.158], [3.844, 9.48, 22.092], [6.508, 0.737, 20.99], [7.623, 2.488, 20.692], [5.096, 5.986, 20.508], [6.508, 7.734, 20.99], [3.85, 5.808, 14.742], [5.139, 0.734, 22.464], [3.83, 4.24, 18.122], [7.954, 4.237, 22.509], [9.785, 9.378, 18.456], [0.995, 4.246, 18.888], [8.945, 4.218, 18.887], [7.621, 9.486, 20.695], [9.659, 4.928, 16.632], [3.844, 2.479, 22.092], [9.1, 2.485, 22.073], [10.393, 7.735, 22.439], [7.952, 0.738, 22.508], [10.349, 5.984, 20.485], [3.842, 5.98, 22.09], [5.095, 9.485, 20.509], [0.46, 9.414, 16.887], [10.125, 2.75, 15.122], [2.696, 7.729, 22.508], [8.966, 0.755, 18.564], [2.696, 4.23, 22.508], [5.139, 7.731, 22.465], [1.264, 0.73, 20.973], [1.02, 0.748, 18.76], [1.78, 0.658, 16.881], [1.264, 4.23, 20.97], [7.913, 2.047, 14.4], [2.695, 0.729, 22.513], [4.714, 5.905, 18.54], [9.1, 5.984, 22.072], [7.675, 4.188, 17.4], [1.001, 6.594, 16.63], [10.394, 4.232, 22.441], [6.261, 4.455, 18.847], [10.391, 0.734, 22.44], [5.139, 4.233, 22.466], [8.14, 3.375, 12.147], [5.096, 2.487, 20.509], [6.261, 2.73, 16.938], [0.108, 0.794, 15.213], [7.239, 7.718, 16.728], [8.961, 7.484, 18.197], [2.378, 2.478, 20.694], [9.841, 9.431, 15.108], [1.263, 7.731, 20.97], [9.099, 9.484, 22.072], [7.376, 0.955, 17.236], [7.622, 5.985, 20.693], [3.647, 0.888, 14.177], [8.89, 4.662, 14.337], [7.954, 7.734, 22.507], [6.508, 4.236, 20.991], [10.349, 9.484, 20.485], [5.374, 8.052, 15.635], [3.495, 1.382, 17.534], [8.197, 9.556, 16.855], [4.886, 4.637, 14.392], [6.937, 0.536, 13.957], [6.347, 4.451, 14.012], [10.342, 2.484, 13.15], [0.926, 2.517, 16.748], [3.532, 6.984, 17.252], [8.854, 4.643, 12.769], [7.453, 5.125, 14.774], [6.026, 0.266, 15.606], [4.418, 9.832, 15.043], [8.486, 0.705, 12.019], [2.023, 7.325, 17.517], [6.231, 7.315, 18.377], [6.236, 0.904, 18.799], [4.177, 7.03, 15.804], [7.071, 5.713, 16.169], [8.791, 2.516, 16.82], [6.964, 3.068, 13.42]]}, "run_times": ["melt and quench of 2 cells with the learned potential PET-MAD, 64 runs (162 atoms): 3,351 to 7,059 s each on 4 vCPUs (AMD EPYC).", "r²SCAN relaxation, 128 runs (162 atoms): 124 to 1,234 s each on 16 vCPUs (AMD EPYC, Intel Xeon).", "HSE06 single point, 4 runs (162 atoms): 381 to 1,154 s each on 16 vCPUs (AMD EPYC, Intel Xeon)."]}